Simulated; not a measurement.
{"formula": "La3RhPt", "space_group": "P2_1/m", "property": "electric field gradients and quadrupole couplings", "method": {"name": "r²SCAN", "program": "dft", "known_error": "These runs use's own PAW data, which differ from the ground state's."}, "notes": ["The gradients are for atoms at rest. Vzz is the tensor's principal value of largest size. A coupling is the size of eQVzz/h, for the isotope's tabulated quadrupole moment Q (Stone, IAEA, INDC(NDS)-0833, 2021). A site's number counts its element's sites in the structure's order.", "Spin–orbit coupling is left out, which can move the gradients at and beside Pt. In our tests it moved some heavy elements' by next to nothing, and Bi's in Bi₂Se₃ by over half.", "At La1, La2, La3 and Rh, a coarser mesh of k-points may change the gradient by up to a quarter, or by 0.04 × 10²¹ V/m² where it is small.", "We haven't compared a gradient at Pt with measurement, so the known error doesn't cover it."], "structure": {"cell": {"a": 8.637, "b": 4.015, "c": 8.724, "beta": 103.27}, "sites": [["La", "2e", 0.0083, 0.25, 0.2129], ["La", "2e", 0.6374, 0.25, 0.8954], ["La", "2e", 0.6757, 0.25, 0.4232], ["Rh", "2e", 0.3272, 0.25, 0.3327], ["Pt", "2e", 0.2667, 0.25, 0.8313]], "relaxed_in": "r²SCAN", "starting_structure": "a calculated one from the Alexandria database"}, "values": {"sites": {"La1": {"Vzz_1e21_V_per_m2": 4.34, "asymmetry": 0.32, "isotope": "139La", "quadrupole_coupling_size_MHz": 21.6, "highest_NQR_line_MHz": 4.58}, "La2": {"Vzz_1e21_V_per_m2": 5.86, "asymmetry": 0.71, "isotope": "139La", "quadrupole_coupling_size_MHz": 29.2, "highest_NQR_line_MHz": 5.92}, "La3": {"Vzz_1e21_V_per_m2": 9.24, "asymmetry": 0.31, "isotope": "139La", "quadrupole_coupling_size_MHz": 46.0, "highest_NQR_line_MHz": 9.77}, "Rh": {"Vzz_1e21_V_per_m2": 5.57, "asymmetry": 0.36}, "Pt": {"Vzz_1e21_V_per_m2": 12.1, "asymmetry": 0.54, "Vzz_axis": "along b"}}}, "ground_state": {"method": "r²SCAN", "program": "dft", "energy_above_hull_meV_per_atom": 39, "magnetic_order": "none"}, "notes_on_the_results": {"notes": ["By Löwdin's projections in the DFT code, Pt's d orbitals hold 9.01 electrons, and dxy + dx²−y² − (dxz + dyz)/2 − dz² is −0.01, with z along the axis of Vzz. These counts move charge from anions to cations, so they compare only between sites with like neighbours, and to about 0.03 electron. A positive imbalance makes Vzz more positive, but uneven p orbitals, which aren't counted, often outweigh it.", "The gradient at Pt is what is left of large parts that cancel."]}, "run_times": {"this_property": ["r²SCAN single point with electric field gradients (10 atoms, 1,320 k-points): 56 s on 16 vCPUs (Intel Xeon).", "r²SCAN single point with electric field gradients on a coarser k-mesh as a check (10 atoms, 648 k-points): 3.8 min on 4 vCPUs (Intel Xeon).", "r²SCAN single point (10 atoms, 300 k-points): 20 s on 16 vCPUs (AMD EPYC).", "Together these used 36 vCPU-minutes."]}}